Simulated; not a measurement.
{"material": "amorphous Ti₀.₇Al₀.₃O₁.₈₅ on Si₃Ge", "family": "amorphous insulators on silicon, germanium and other cubic channels", "design": {"channel": "Si3Ge", "host": "Ti", "guest": "Al", "share": 0.3, "nitrogen": 0}, "what": "one cell of amorphous Ti₀.₇Al₀.₃O₁.₈₅", "formula": "Al12Ti28O74", "method": "Quenched from the melt with the learned potential PET-MAD, which also gave the vibrations, and relaxed with its cell in r²SCAN (our DFT code). The gap with vibrations is from one snapshot, so its difference from the gap at rest is noisy. A gap is at Γ. It passes over one filled level for every 20 anions, and up to as many empty ones that are spread over fewer than ten atoms. The number of empty levels that are passed over is 2 in r²SCAN, 2 in HSE06, and in dielectric-dependent PBE0 2 at rest and 0 in the snapshot. So those four gaps may not all end on the same level. With no empty level passed over in each, and the same filled ones, the gaps would be 3.21, 4.48, 5.43 and 5.09 eV. Our DFT code is version 0.2.0, and VASP is version 6.6.1, in our patched build r10. PET-MAD gives forces in two ways, as the gradient of its energy and by a quicker direct prediction, which needn't agree with it. This cell was quenched with the gradient, and the glasses in the method's own check against measurements with the direct forces. The optical permittivity is from r²SCAN in VASP.", "check_against_measurements": {"summary": "This method failed its check, against internal photoemission from one group on 12 channels and photoemission from seven groups on silicon. Between channels, a change in the insulator's conduction edge over the channel's valence edge was 0.68 eV off (root mean square), where 0.5 was allowed and predicting no change gives 0.70. A change of insulator was 0.69 eV off for electrons, against 0.64, and 0.87 for holes, against 0.92. Without silica, both were about twice as far off as predicting no change. Against internal photoemission, the conduction edges of insulators other than silica lay 0.5 eV too low on silicon, on average, and 0.5 eV too high on germanium. Barriers for holes were 0.7 eV too high on average, and Al₂O₃'s and HfO₂'s on silicon 0.9 to 2.3 eV too high. Nine of the alloy channels weren't compared, SiGe among them. The channel's gap, which the barrier for electrons subtracts, is unchecked, as are the density, the permittivity and the bonds.", "properties": {}}, "caveats": ["By our own rule, a cell is partly crystallised if its cations' strongest Bragg peak is over half a perfect crystal's. Glassy ones have 0.15 to 0.4 of it, and some lie between.", "The hybrid's gaps of these glasses can miss those of real films by about 2 eV either way. Silica's is 9.9 eV against a measured 8.9 (Afanas'ev and Stesmans, 2000)."], "quench_ps": 13.8, "partly_crystallised": false, "density_g_cm3": 2.964, "optical_permittivity_zz": 3.735, "gap_ev": {"r2scan": 3.447, "hse06": 4.682, "dielectric_dependent_pbe0": 5.628, "dielectric_dependent_pbe0_with_vibrations": 5.085}, "cations": {"Al": {"anions_around": 4.25, "median_bond_angstrom": 1.785}, "Ti": {"anions_around": 4.893, "median_bond_angstrom": 1.874}}, "largest_force_left_ev_angstrom": 0.055, "structure_from_learned_potential": {"lattice_angstrom": [[11.719, 0.0, 0.0], [0.0, 11.719, 0.0], [0.0, 0.0, 11.719]], "sites_fractional": [["O", 0.5598, 0.9933, 0.5337], ["O", 0.6813, 0.1936, 0.5467], ["O", 0.1559, 0.082, 0.5157], ["O", 0.5069, 0.6246, 0.9639], ["Ti", 0.6968, 0.0459, 0.4849], ["Ti", 0.8175, 0.9764, 0.2196], ["Al", 0.1974, 0.3508, 0.7267], ["Ti", 0.8043, 0.2872, 0.6226], ["O", 0.2148, 0.3624, 0.5778], ["O", 0.0318, 0.2379, 0.3988], ["O", 0.5163, 0.7579, 0.6353], ["Ti", 0.9354, 0.8368, 0.4484], ["O", 0.7159, 0.0119, 0.3393], ["O", 0.8631, 0.6143, 0.121], ["O", 0.9787, 0.2295, 0.8676], ["Ti", 0.8213, 0.9768, 0.732], ["Al", 0.3126, 0.5496, 0.2813], ["O", 0.304, 0.5602, 0.66], ["O", 0.6948, 0.9609, 0.8403], ["Al", 0.3129, 0.181, 0.0672], ["O", 0.9371, 0.9544, 0.3575], ["Ti", 0.4074, 0.9279, 0.001], ["O", 0.3383, 0.896, 0.5129], ["Ti", 0.6015, 0.5397, 0.8882], ["O", 0.2563, 0.5135, 0.4238], ["O", 0.4485, 0.3405, 0.595], ["Ti", 0.062, 0.8902, 0.2428], ["O", 0.4814, 0.5519, 0.5137], ["O", 0.2233, 0.2723, 0.9836], ["O", 0.1489, 0.2093, 0.7065], ["O", 0.8727, 0.3636, 0.264], ["O", 0.2378, 0.2543, 0.3994], ["O", 0.9758, 0.0173, 0.7462], ["Ti", 0.1276, 0.6224, 0.4072], ["O", 0.9368, 0.8664, 0.1508], ["O", 0.9244, 0.6431, 0.8963], ["O", 0.2698, 0.6993, 0.3433], ["O", 0.2844, 0.1974, 0.2099], ["O", 0.7843, 0.1369, 0.7748], ["Ti", 0.0566, 0.8681, 0.7306], ["Ti", 0.1245, 0.2353, 0.5231], ["Ti", 0.0476, 0.2958, 0.0061], ["O", 0.4775, 0.2037, 0.4089], ["Ti", 0.8606, 0.4628, 0.3802], ["O", 0.9483, 0.2251, 0.617], ["O", 0.7975, 0.9709, 0.5771], ["O", 0.6734, 0.2277, 0.9407], ["O", 0.313, 0.0412, 0.0335], ["Ti", 0.5056, 0.7159, 0.0972], ["O", 0.8003, 0.7723, 0.3882], ["Ti", 0.5931, 0.3209, 0.0414], ["Ti", 0.1259, 0.1862, 0.2807], ["Ti", 0.4976, 0.1939, 0.5628], ["O", 0.8712, 0.1163, 0.1966], ["O", 0.629, 0.6779, 0.181], ["O", 0.3836, 0.642, 0.1729], ["O", 0.0545, 0.4402, 0.0193], ["Ti", 0.4862, 0.8517, 0.5172], ["Al", 0.0137, 0.1625, 0.7398], ["O", 0.7882, 0.3538, 0.7602], ["Ti", 0.2641, 0.008, 0.5936], ["Ti", 0.9297, 0.7138, 0.0303], ["O", 0.1801, 0.833, 0.1659], ["Al", 0.8233, 0.2569, 0.8739], ["O", 0.7891, 0.7862, 0.9694], ["O", 0.1911, 0.9413, 0.7143], ["O", 0.6952, 0.6272, 0.5273], ["Ti", 0.3444, 0.38, 0.9526], ["O", 0.8657, 0.8275, 0.7511], ["O", 0.8666, 0.299, 0.0202], ["O", 0.314, 0.8273, 0.9325], ["Ti", 0.5698, 0.6102, 0.6196], ["Al", 0.6878, 0.8937, 0.9788], ["O", 0.4355, 0.2764, 0.0596], ["O", 0.0572, 0.2406, 0.1494], ["Al", 0.1581, 0.5912, 0.6939], ["O", 0.0511, 0.771, 0.3606], ["O", 0.2799, 0.5036, 0.9998], ["O", 0.1191, 0.4681, 0.7658], ["O", 0.5517, 0.8372, 0.9963], ["Ti", 0.6155, 0.1125, 0.8424], ["Al", 0.4831, 0.3546, 0.7483], ["Ti", 0.6796, 0.6833, 0.3841], ["Al", 0.151, 0.5376, 0.0774], ["Al", 0.3036, 0.7703, 0.2178], ["Ti", 0.8267, 0.259, 0.1648], ["O", 0.1116, 0.6315, 0.5544], ["O", 0.6649, 0.4738, 0.0422], ["O", 0.668, 0.2752, 0.1664], ["O", 0.1758, 0.5345, 0.2209], ["Al", 0.8116, 0.7165, 0.8354], ["O", 0.3778, 0.1111, 0.6148], ["O", 0.547, 0.2123, 0.7391], ["Ti", 0.3679, 0.2752, 0.3207], ["O", 0.7235, 0.9684, 0.1016], ["O", 0.6908, 0.6371, 0.8037], ["O", 0.5518, 0.7761, 0.3983], ["O", 0.0138, 0.8474, 0.5843], ["O", 0.0578, 0.8674, 0.9077], ["Al", 0.728, 0.5644, 0.1552], ["O", 0.5119, 0.3928, 0.9049], ["O", 0.1401, 0.72, 0.7736], ["O", 0.3958, 0.4188, 0.2816], ["O", 0.7363, 0.5428, 0.3083], ["Ti", 0.3412, 0.4725, 0.5463], ["O", 0.1, 0.6722, 0.0304], ["O", 0.8177, 0.3967, 0.5151], ["Ti", 0.1669, 0.7699, 0.9239], ["O", 0.507, 0.0457, 0.9214], ["O", 0.5483, 0.4945, 0.7332], ["O", 0.9868, 0.543, 0.3863], ["O", 0.1183, 0.0374, 0.2638], ["O", 0.3345, 0.3524, 0.7953], ["O", 0.4138, 0.8504, 0.1496]]}, "structure_after_r2scan": {"lattice_angstrom": [[11.455, -0.107, -0.234], [-0.107, 11.78, -0.108], [-0.234, -0.108, 11.832]], "sites_fractional": [["O", 0.5548, 0.9813, 0.5287], ["O", 0.6743, 0.1864, 0.546], ["O", 0.1458, 0.0743, 0.514], ["O", 0.5031, 0.6193, 0.9564], ["Ti", 0.6916, 0.0379, 0.483], ["Ti", 0.8144, 0.978, 0.2232], ["Al", 0.1903, 0.3583, 0.7188], ["Ti", 0.7987, 0.2877, 0.614], ["O", 0.2119, 0.3657, 0.5727], ["O", 0.0305, 0.2431, 0.3953], ["O", 0.5204, 0.7585, 0.6424], ["Ti", 0.9422, 0.838, 0.4493], ["O", 0.7096, 0.0023, 0.3384], ["O", 0.8671, 0.6161, 0.1288], ["O", 0.9787, 0.2348, 0.857], ["Ti", 0.817, 0.9736, 0.7337], ["Al", 0.3165, 0.5514, 0.2845], ["O", 0.307, 0.563, 0.6626], ["O", 0.6904, 0.9558, 0.8396], ["Al", 0.3122, 0.1849, 0.0683], ["O", 0.9385, 0.9549, 0.3594], ["Ti", 0.4088, 0.9292, 0.0095], ["O", 0.3298, 0.8833, 0.5151], ["Ti", 0.6023, 0.5362, 0.8894], ["O", 0.2559, 0.5175, 0.4257], ["O", 0.4461, 0.3388, 0.5938], ["Ti", 0.0647, 0.8965, 0.248], ["O", 0.4893, 0.5527, 0.5233], ["O", 0.22, 0.2703, 0.9805], ["O", 0.1449, 0.215, 0.6971], ["O", 0.8739, 0.3767, 0.2554], ["O", 0.2431, 0.2459, 0.4024], ["O", 0.9755, 0.0187, 0.7495], ["Ti", 0.1318, 0.629, 0.408], ["O", 0.937, 0.8663, 0.1529], ["O", 0.9267, 0.6455, 0.9041], ["O", 0.2799, 0.6981, 0.3438], ["O", 0.2773, 0.2175, 0.2048], ["O", 0.7789, 0.1298, 0.7749], ["Ti", 0.0599, 0.8736, 0.7356], ["Ti", 0.1289, 0.2307, 0.5186], ["Ti", 0.0447, 0.2985, 0.9989], ["O", 0.4809, 0.202, 0.4057], ["Ti", 0.8599, 0.4644, 0.3786], ["O", 0.9359, 0.216, 0.6106], ["O", 0.7936, 0.9678, 0.5783], ["O", 0.6708, 0.2244, 0.9334], ["O", 0.3178, 0.0431, 0.0479], ["Ti", 0.5029, 0.714, 0.0894], ["O", 0.8029, 0.7673, 0.3984], ["Ti", 0.5995, 0.3174, 0.0395], ["Ti", 0.1219, 0.1957, 0.2766], ["Ti", 0.4948, 0.1944, 0.5607], ["O", 0.8718, 0.1182, 0.2119], ["O", 0.6317, 0.6798, 0.1662], ["O", 0.3829, 0.6419, 0.1711], ["O", 0.0531, 0.4424, 0.0095], ["Ti", 0.4806, 0.8389, 0.519], ["Al", 0.0102, 0.1629, 0.7325], ["O", 0.782, 0.3488, 0.753], ["Ti", 0.2582, 0.9998, 0.5897], ["Ti", 0.9306, 0.7158, 0.0398], ["O", 0.1863, 0.8406, 0.1808], ["Al", 0.8191, 0.2542, 0.8654], ["O", 0.7903, 0.7867, 0.9704], ["O", 0.1971, 0.9489, 0.7205], ["O", 0.7071, 0.6278, 0.5455], ["Ti", 0.3444, 0.3784, 0.949], ["O", 0.867, 0.8261, 0.7533], ["O", 0.8666, 0.293, 0.0114], ["O", 0.3127, 0.823, 0.9428], ["Ti", 0.5799, 0.6136, 0.6357], ["Al", 0.6876, 0.8929, 0.9769], ["O", 0.4377, 0.2788, 0.0581], ["O", 0.042, 0.2496, 0.1465], ["Al", 0.1587, 0.597, 0.6896], ["O", 0.0589, 0.7772, 0.3633], ["O", 0.2813, 0.5011, 0.9964], ["O", 0.1116, 0.4747, 0.7531], ["O", 0.549, 0.8359, 0.9931], ["Ti", 0.6091, 0.1065, 0.8388], ["Al", 0.48, 0.3506, 0.748], ["Ti", 0.6798, 0.6754, 0.4037], ["Al", 0.1546, 0.5374, 0.0756], ["Al", 0.3125, 0.7711, 0.2216], ["Ti", 0.8466, 0.2587, 0.1609], ["O", 0.1167, 0.6436, 0.5525], ["O", 0.6678, 0.4725, 0.0442], ["O", 0.6819, 0.2687, 0.1581], ["O", 0.1791, 0.5259, 0.2176], ["Al", 0.814, 0.7179, 0.8376], ["O", 0.373, 0.1071, 0.6029], ["O", 0.5397, 0.2084, 0.7366], ["Ti", 0.3712, 0.2798, 0.3235], ["O", 0.724, 0.9728, 0.098], ["O", 0.689, 0.6361, 0.8004], ["O", 0.5486, 0.7637, 0.4023], ["O", 0.0178, 0.853, 0.5878], ["O", 0.0629, 0.8698, 0.9091], ["Al", 0.7287, 0.5657, 0.159], ["O", 0.514, 0.3883, 0.9028], ["O", 0.1385, 0.723, 0.7719], ["O", 0.4039, 0.4245, 0.2968], ["O", 0.7298, 0.5456, 0.3118], ["Ti", 0.3443, 0.4771, 0.5484], ["O", 0.1056, 0.6751, 0.0397], ["O", 0.8157, 0.3942, 0.5068], ["Ti", 0.1639, 0.7641, 0.9247], ["O", 0.502, 0.0436, 0.9205], ["O", 0.545, 0.4909, 0.7367], ["O", 0.987, 0.5493, 0.3866], ["O", 0.1169, 0.0483, 0.2601], ["O", 0.3294, 0.3535, 0.7925], ["O", 0.4229, 0.8506, 0.1537]]}, "run_times": ["r²SCAN and HSE06 on the channel's crystal in our DFT code (8 atoms): 120 s on 16 vCPUs (Intel Xeon).", "melt and quench of the insulator on the channel with PET-MAD, 10 runs (218 atoms): 597 to 5,434 s each on 16 vCPUs (AMD EPYC, Intel Xeon).", "r²SCAN relaxation of the stack in our DFT code, 10 runs (218 atoms): 135 to 480 s each on 16 vCPUs (AMD EPYC, Intel Xeon).", "melt, quench and vibrations of the glass with PET-MAD, on its energy's gradient, 6 runs (114 atoms): 4,438 to 4,756 s each on 4 vCPUs (AMD EPYC).", "r²SCAN relaxation of the glass in our DFT code, 6 runs (114 atoms): 216 to 550 s each on 16 vCPUs (AMD EPYC, Intel Xeon).", "levels of the glass in our DFT code, once with HSE06 and twice with dielectric-dependent PBE0, 6 runs (114 atoms): 362 to 529 s each on 16 vCPUs (AMD EPYC, Intel Xeon)."]}